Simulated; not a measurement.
{"formula": "K2BaSb2O7", "space_group": "I4/mmm", "property": "relaxed structure and formation energy", "method": {"name": "r²SCAN", "program": "dft", "known_error": "On oxides and halides in our tests, it missed measured formation enthalpies by 0.07 eV per atom and volumes by 1% on average. Its competing phases and elements may have used any of our builds. Put on one zero, their energies agreed within 0.13 meV per atom in nine of ten, but about one magnetic run in fifty ended in another state."}, "notes": ["A learned potential took the relaxation's first steps, and DFT finished it. No distortion of lower symmetry was looked for, except any that an order of spins or orbitals brings, so the crystal may be unstable against one.", "The values with spin–orbit coupling rest on a further run, with no atom moved. All the others leave it out.", "The hull is built from a list of measured and predicted phases of these elements, in the same method. Most of those were relaxed by a learned potential and then loosely by DFT, which in a few left the potential's cell as it was.", "A label such as O1 counts that element's sites, in the structure's order.", "The formation energy is relative to bcc K, bcc Ba, rhombohedral Sb and O₂ molecules.", "Our list of phases has no other structure of this formula, so none was compared."], "structure": {"cell": {"a": 4.027, "c": 21.717}, "sites": [["K", "4e", 0, 0, 0.1942], ["Ba", "2a", 0, 0, 0], ["Sb", "4e", 0, 0, 0.4028], ["O", "2b", 0, 0, 0.5], ["O", "4e", 0, 0, 0.3163], ["O", "8g", 0, 0.5, 0.0882]], "relaxed_in": "r²SCAN", "before_relaxation": {"source": "a calculated one, made by putting other elements into a structure from the Materials Project or the Crystallography Open Database and relaxing it with the learned potential PET-OMat", "space_group": "I4/mmm", "cell": {"a": 4.089, "c": 22.079}, "sites": [["K", "4e", 0, 0, 0.1938], ["Ba", "2a", 0, 0, 0], ["Sb", "4e", 0, 0, 0.4028], ["O", "2b", 0, 0, 0.5], ["O", "4e", 0, 0, 0.3163], ["O", "8g", 0, 0.5, 0.0875]]}}, "values": {"formation_energy_eV_per_atom": -1.974, "energy_above_hull_meV_per_atom": 44, "cohesive_energy_eV_per_atom": 4.37, "band_gap_eV": 0.83, "gap_is_direct": false, "least_direct_gap_eV": 1.17, "density_g_per_cm3": 5.38, "volume_Å3_per_atom": 14.68, "magnetic_order": "none", "formation_energy_with_spin_orbit_eV_per_atom": -1.967, "band_gap_with_spin_orbit_eV": 0.83, "least_direct_gap_with_spin_orbit_eV": 1.16, "dimensions_of_bonding": 3, "is_polar": false, "nearest_neighbours_Å": {"Sb–O": 1.88, "K–O": 2.65, "Ba–O": 2.78}, "neighbours": {"K": "9 O (1 at 2.65, 4 at 2.86 and 4 at 3.06 Å)", "Ba": "12 O (8 at 2.78 and 4 at 2.85 Å) [BaO₁₂ cuboctahedron]", "Sb": "6 O (1 at 1.88, 4 at 2.02 and 1 at 2.11 Å) [SbO₆ octahedron, uneven bonds, angles 84 to 96°]", "O1": "2 Sb at 2.11 Å (180° apart) and 4 Ba at 2.85 Å", "O2": "1 Sb at 1.88 Å and 5 K (1 at 2.65 and 4 at 2.86 Å)", "O3": "2 Sb at 2.02 Å (169° apart), 2 Ba at 2.78 Å and 2 K at 3.06 Å"}, "shortest_distances_of_other_pairs_Å": {"K–Sb": 3.54, "Ba–Sb": 3.54, "K–K": 3.74}, "lowest_mixture_of_other_formulas": [{"formula": "KBaSbO4", "space_group": "I4mm", "share_of_atoms": 0.583, "formation_energy_eV_per_atom": -2.182, "structure_is_by_analogy": true}, {"formula": "KSbO3", "space_group": "Pn-3", "share_of_atoms": 0.417, "formation_energy_eV_per_atom": -1.786, "structure_is_from": "the Materials Project"}], "energy_above_that_mixture_meV_per_atom": 44}, "notes_on_the_results": {"notes": ["Through its 12 O, Ba shares faces with 4 Ba and 8 Sb, and corners with 4 Ba. Through its 6 O, Sb shares faces with 4 Ba, and corners with 5 Sb (Sb–O–Sb 169 to 180°). That count leaves out K.", "No moments survive from a start with parallel spins.", "The band gap is indirect, from the zone-boundary point k = (0.5, 0.5, 0) to Γ. The least direct gap lies at Γ. Here k is in the reciprocal axes of the conventional cell.", "At its size, the gap in r²SCAN is typically 20 to 40% too narrow, by our tests, and can be under half the real one."]}, "run_times": {"relaxation_and_ground_state": ["The learned potential PET-MAD, first guess at the structure, which DFT may not use (12 atoms): 12 s on 4 vCPUs (AMD EPYC).", "r²SCAN single point, 3 runs (12 atoms): from 12 s (243 k-points) to 23 s (72 k-points) on 4 vCPUs, summing to 48 s.", "r²SCAN relaxation (12 atoms, 100 k-points, 5 steps): 19 s on 4 vCPUs (Intel Xeon Platinum 8488C).", "r²SCAN single point with band energies, 2 runs (12 atoms, 128 k-points): 9 s (bands at 14 k-points) and 12 s (bands at 92 k-points) on 4 vCPUs.", "r²SCAN+SOC single point with band energies (12 atoms, 72 k-points, bands at 9 k-points): 53 s on 4 vCPUs (AMD EPYC 7R43).", "Together these used 10 vCPU-minutes."]}}